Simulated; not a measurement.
{"formula": "Zr10Al3Sb3", "space_group": "P-62m", "property": "electric field gradients and quadrupole couplings", "method": {"name": "r²SCAN", "program": "dft", "known_error": "In our tests on 74 crystals, 83 quadrupole couplings of various elements lay typically 10% from the measured ones, and within 25% four times in five, though small ones can be far off."}, "notes": ["The gradients are for atoms at rest. Vzz is the tensor's principal value of largest size. A coupling is the size of eQVzz/h, for the isotope's tabulated quadrupole moment Q (Stone, IAEA, INDC(NDS)-0833, 2021). A site's number counts its element's sites in the structure's order.", "Spin–orbit coupling is left out, which can move the gradients at and beside Sb. In our tests it moved some heavy elements' by next to nothing, and Bi's in Bi₂Se₃ by over half."], "caution": "Some of these results are doubtful; see the notes after them.", "structure": {"cell": {"a": 8.374, "c": 5.714}, "sites": [["Zr", "3f", 0.2498, 0, 0], ["Zr", "3g", 0.7547, 0, 0.5], ["Zr", "4h", "1/3", "2/3", 0.2432], ["Al", "3f", 0.611, 0, 0], ["Sb", "3g", 0.3961, 0, 0.5]], "relaxed_in": "r²SCAN", "starting_structure": "a calculated one from the Materials Project"}, "values": {"sites": {"Zr1": {"Vzz_1e21_V_per_m2": -8.44, "asymmetry": 0.23, "isotope": "91Zr", "quadrupole_coupling_size_MHz": 35.9, "highest_NQR_line_MHz": 10.7}, "Zr2": {"Vzz_1e21_V_per_m2": 4.35, "asymmetry": 0.14, "isotope": "91Zr", "quadrupole_coupling_size_MHz": 18.5, "highest_NQR_line_MHz": 5.54}, "Zr3": {"Vzz_1e21_V_per_m2": 1.74, "asymmetry": 0.0, "isotope": "91Zr", "quadrupole_coupling_size_MHz": 7.4, "highest_NQR_line_MHz": 2.22}, "Al": {"Vzz_1e21_V_per_m2": 2.11, "asymmetry": 0.75, "isotope": "27Al", "quadrupole_coupling_size_MHz": 7.46, "highest_NQR_line_MHz": 2.06}, "Sb": {"Vzz_1e21_V_per_m2": 10.5, "asymmetry": 0.93, "Vzz_axis": "along c", "isotope": "121Sb", "quadrupole_coupling_size_MHz": 138, "highest_NQR_line_MHz": 36.8}}}, "ground_state": {"method": "r²SCAN", "program": "dft", "energy_above_hull_meV_per_atom": 29, "magnetic_order": "none"}, "notes_on_the_results": {"notes": ["By Löwdin's projections, Sb's p orbital along the axis of Vzz holds 1.18 electrons, and the two across it 1.25 each on average. These counts move charge from anions to cations, so they compare only between sites with like neighbours, and to about 0.03 electron. In our tests an imbalance of under 0.2 electron followed the gradient poorly.", "At Zr1, Zr2, Zr3 and Al, a coarser mesh of k-points may change the gradient by up to a quarter, or by 0.04 × 10²¹ V/m² where it is small.", "Where the asymmetry is near 1, Vzz's sign and axis say little.", "The remaining notes are on the crystal's structure and ground state.", "An estimate puts this formula's other structure higher. It rests on a stored DFT result in the DFT code's r²SCAN+rVV10, shifted by a fit to the scale of the DFT code's r²SCAN. Only the shift depends on a structure that a learned potential relaxed."]}, "run_times": {"this_property": ["r²SCAN single point with electric field gradients (16 atoms, 704 k-points): 28 s on 16 vCPUs (Intel Xeon).", "r²SCAN single point with electric field gradients (16 atoms, 324 k-points): 27 s on 4 vCPUs (AMD EPYC).", "r²SCAN single point (16 atoms, 324 k-points): 36 s on 4 vCPUs (AMD EPYC).", "Together these used 12 vCPU-minutes."]}}